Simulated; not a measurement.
{"formula": "KCuCrF6", "space_group": "P2_1/c", "property": "dielectric response", "method": {"name": "r²SCAN+U (U = 1 eV on Cr) finite displacements for the vibrations and the Born charges, by forces and Berry phases, and HSE06 perturbation theory for the electronic permittivity, at 0 K, in its magnetic order and averaged over that order's domains", "program": "dft", "known_error": "In our tests of this method on magnetic insulators in which HSE06 gave a value, most of them with a U, the electronic permittivity was typically 5% from the measured one (12 crystals, whose mean errors reached 10%), and the static one typically 7% (15, many measured at room temperature, whose mean errors reached 21%)."}, "notes": ["Perturbation theory here doesn't take r²SCAN with spin, so the electronic permittivity is HSE06's, on the same structure.", "The indices and the reflectance, at normal incidence, hold well below the gap and above the vibrations, and the polarisability is by Clausius and Mossotti's relation. A single permittivity is a mean over directions, and the single index and the reflectance follow from the mean electronic permittivity. The principal indices are listed lowest first, and the birefringence is their spread.", "Tensors have x along a and y in the plane of a and b, and a Born tensor is that of the atom at its site's listed position, with a row for each direction of the field. An element's sites are numbered in the structure's order.", "The listed frequencies are harmonic, at Γ and transverse, with each degenerate set given once. Stability away from Γ wasn't calculated.", "The remaining notes are on the crystal's structure and ground state.", "r²SCAN+U can choose the wrong magnetic order, or give one to a crystal that really has none."], "caution": "Some of these results are doubtful; see the notes after them.", "values": {"static_permittivity": 7.87, "electronic_permittivity": 2.26, "ionic_permittivity": 5.61, "refractive_index": 1.5, "principal_refractive_indices": [1.491, 1.504, 1.517], "birefringence": 0.026, "reflectance_below_the_gap": 0.041, "electronic_polarisability_Å3_per_formula_unit": 8.56, "static_permittivity_tensor": [[8.28, 0, -1.07], [0, 8.96, 0], [-1.07, 0, 6.37]], "electronic_permittivity_tensor": [[2.23, 0, 0.02], [0, 2.26, 0], [0.02, 0, 2.3]], "born_charges_e": [{"site": "K", "mean": 1.23, "tensor": [[1.21, -0.03, 0.02], [-0.03, 1.23, 0.06], [0.04, 0.05, 1.24]]}, {"site": "Cu", "mean": 2.2, "tensor": [[2.04, 0.11, 0.06], [0.13, 2.14, 0.14], [0.04, 0, 2.41]]}, {"site": "Cr1", "mean": 3.13, "tensor": [[3.22, -0.19, -0.08], [-0.07, 3.11, -0.25], [0.05, 0.24, 3.06]]}, {"site": "Cr2", "mean": 3.07, "tensor": [[3.19, 0.39, 0.14], [0.17, 2.99, -0.19], [-0.15, 0.16, 3.04]]}, {"site": "F1", "mean": -1.12, "tensor": [[-0.96, 0.13, 0.03], [0.14, -1.5, -0.4], [0.06, -0.47, -0.89]]}, {"site": "F2", "mean": -1.12, "tensor": [[-0.89, -0.31, -0.34], [-0.36, -1.16, -0.63], [-0.27, -0.49, -1.32]]}, {"site": "F3", "mean": -1.13, "tensor": [[-2.19, 0, 0], [0.02, -0.6, 0.03], [0.01, -0.01, -0.61]]}, {"site": "F4", "mean": -1.0, "tensor": [[-0.53, -0.02, 0.07], [-0.02, -0.75, -0.01], [0.07, -0.08, -1.7]]}, {"site": "F5", "mean": -1.11, "tensor": [[-0.93, 0.24, 0.3], [0.24, -0.94, -0.39], [0.25, -0.3, -1.46]]}, {"site": "F6", "mean": -1.05, "tensor": [[-0.96, 0.28, -0.17], [0.19, -1.48, 0.35], [-0.15, 0.42, -0.71]]}], "infrared_active_frequencies_cm-1": [54, 72, 73, 75, 90, 98, 101, 102, 111, 114, 119, 120, 125, 125, 138, 139, 152, 154, 184, 189, 202, 207, 211, 217, 224, 230, 237, 249, 253, 256, 262, 267, 281, 282, 294, 295, 297, 300, 325, 339, 363, 383, 424, 470, 478, 482, 510, 518, 518, 523, 548, 550, 553, 553, 559, 592, 603], "permittivity_that_each_adds": [0.37, 0.0, 0.76, 0.13, 0.74, 0.82, 0.22, 0.2, 0.03, 0.31, 0.05, 0.05, 0.04, 0.0, 0.0, 0.01, 0.28, 0.0, 0.0, 0.22, 0.03, 0.03, 0.0, 0.02, 0.15, 0.01, 0.01, 0.0, 0.02, 0.02, 0.0, 0.0, 0.01, 0.01, 0.01, 0.01, 0.08, 0.0, 0.03, 0.01, 0.01, 0.09, 0.05, 0.0, 0.01, 0.01, 0.04, 0.14, 0.06, 0.23, 0.1, 0.02, 0.0, 0.14, 0.01, 0.0, 0.0], "other_optical_frequencies_cm-1": [68, 74, 75, 81, 87, 90, 95, 101, 105, 110, 115, 119, 127, 132, 138, 141, 166, 169, 176, 185, 200, 207, 217, 229, 246, 247, 249, 275, 276, 281, 299, 314, 327, 331, 342, 428, 438, 453, 458, 473, 479, 499, 527, 535, 551, 555, 607, 611], "highest_polar_longitudinal_frequency_cm-1": 643}, "structure": {"cell": {"a": 7.285, "b": 9.916, "c": 6.717, "beta": 93.4}, "sites": [["K", "4e", 0.2424, 0.1139, 0.4987], ["Cu", "4e", 0.2525, 0.7349, 0.8227], ["Cr", "2a", 0, 0, 0], ["Cr", "2b", 0.5, 0, 0], ["F", "4e", 0.0254, 0.1683, 0.1312], ["F", "4e", 0.0745, 0.5869, 0.7448], ["F", "4e", 0.2456, 0.0188, 0.9127], ["F", "4e", 0.2442, 0.6676, 0.083], ["F", "4e", 0.4432, 0.5583, 0.7572], ["F", "4e", 0.4916, 0.6816, 0.4047]], "relaxed_in": "r²SCAN+U (U = 1 eV on Cr)", "starting_structure": "a measured one from the Crystallography Open Database"}, "ground_state": {"method": "r²SCAN+U", "program": "dft", "energy_above_hull_meV_per_atom": 0, "magnetic_order": "antiferromagnetic"}, "notes_on_the_results": {"notes": ["Of the 5.61 that the ions add to the mean permittivity, 0.82 comes from the vibration at 98 cm⁻¹ (kinetic energy 61% K and 28% F), 0.76 from that at 73 cm⁻¹ (81% K) and 0.74 from that at 90 cm⁻¹ (59% K, 25% Cu and 11% F). The lowest vibration that adds 0.1 or more is at 54 cm⁻¹ (40% F, 29% K and 25% Cr), and adds 0.37. The polar vibrations' mean frequency, weighted by what each adds and taken over inverse squares, is 99 cm⁻¹.", "The lowest optical vibration's kinetic energy is 40% F, 29% K and 25% Cr, and the highest one's 99% F.", "Where the gap without exact exchange is narrow or closed, as it is here, HSE06's electronic permittivity can be far off.", "The structure's symmetry forbids piezoelectricity.", "For comparison, the crystal was relaxed again and calculated wholly in PBEsol, with a U of 2.8 eV on Cr and 7 eV on Cu. Its volume there is 0.4% larger. Its gap on the k-mesh is then 1.85 eV. That gives a mean electronic permittivity of 2.56 and a static one of 9.08, with the lowest vibration at 48 cm⁻¹. That relaxation, and any run in PBEsol with phonons or Berry phases, count in this record's times, but not in its values.", "The remaining notes are on the crystal's structure and ground state.", "In its magnetic order, a distortion shifts atoms by up to 0.02 Å, which is averaged out in the structure that is given.", "The crystal has moments on Cu, which has no U, and in our tests on such compounds the gap in r²SCAN+U was typically a third of HSE06's."]}, "run_times": {"this_property": ["r²SCAN+U finite-difference Γ-point phonons with their ground state (72 atoms, 36 k-points, spin-polarised): 3.5 h on 16 vCPUs (AMD EPYC).", "r²SCAN+U single point with Berry-phase polarisation, 109 runs (72 atoms, 4×4×4 k-mesh, spin-polarised): 2.2 to 16 min each on 16 vCPUs, summing to 8.2 h.", "HSE06 single point (72 atoms, 12 k-points, spin-polarised): 8.1 min on 16 vCPUs (Intel Xeon).", "HSE06 DFPT permittivity and Born charges with their ground state (72 atoms, 12 k-points, further k-points of its own for the field's response, spin-polarised): 20 min on 32 vCPUs (AMD EPYC).", "PBEsol+U single point, 3 runs (72 atoms, spin-polarised): from 27 s (12 k-points) to 2.5 min (54 k-points) on 16 vCPUs, summing to 3.8 min.", "PBEsol+U search for the lowest filling of the orbitals (72 atoms, 4 k-points, spin-polarised, light settings): 3.8 min on 16 vCPUs (AMD EPYC).", "PBEsol+U relaxation (72 atoms, 12 k-points, spin-polarised, 6 steps): 63 s on 16 vCPUs (Intel Xeon).", "PBEsol+U single point with band energies, 2 runs (72 atoms, 54 k-points, spin-polarised): 3.3 min (bands at 17 k-points) and 6.0 min (bands at 57 k-points) on 16 vCPUs (Intel Xeon).", "PBEsol+U DFPT Γ-point phonons, permittivity and Born charges with their ground state (72 atoms, 3×3×3 k-mesh, further k-points of its own for the field's response, spin-polarised): 2.2 h on 16 vCPUs (Intel Xeon).", "Together these used 239 vCPU-hours."]}}